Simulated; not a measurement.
{"formula": "CuIn3As2Se2", "space_group": "P-4m2", "property": "plasma frequency and Fermi velocity", "method": {"name": "r²SCAN+rVV10", "program": "The DFT code and BoltzTraP2 26.3.1", "known_error": "In our tests on 28 metals, its plasma frequencies missed the measured ones by 13% in the median and were mostly too high, most of all in the magnets Fe and FeSn, at 1.7 and 2.6 times the measured."}, "notes": ["The remaining notes are on the crystal's structure and ground state.", "r²SCAN+rVV10 puts Cu's and Ag's filled d levels too high, so such a compound's gap is typically 0.6 to 1.1 eV too narrow, and can close."], "caution": "Some of these results are doubtful; see the notes after them.", "values": {"plasma_frequency_eV": null, "rms_fermi_velocity_1e5_m_per_s": null, "resistivity_times_mean_free_path_1e-16_ohm_m2": null}, "structure": {"cell": {"a": 4.224, "c": 11.731}, "sites": [["Cu", "1a", 0, 0, 0], ["In", "1d", 0, 0, 0.5], ["In", "2f", 0.5, 0.5, 0.2365], ["As", "2g", 0, 0.5, 0.3678], ["Se", "2g", 0, 0.5, 0.8974]], "relaxed_in": "r²SCAN+rVV10", "starting_structure": "a calculated one from the Materials Project"}, "ground_state": {"method": "r²SCAN+rVV10", "program": "dft", "energy_above_hull_meV_per_atom": 8, "magnetic_order": "none"}, "notes_on_the_results": {"notes": ["BoltzTraP2 interpolated the bands from 4496 irreducible k-points. The sums over the Fermi surface are at 300 K, without spin–orbit coupling. The plasma frequency is Drude's, unscreened. All electrons are taken to have one mean free path λ, which isn't calculated. Correlations that make electrons heavier are left out. The figures below failed a check, so they are only a guide, and aren't given as values.", "The plasma frequency is 0.19 eV in the ab plane and 0.20 along c, with a root mean square of 0.19. The root-mean-square velocity is 4.01 × 10⁵ m/s. On their own k-mesh, these sums have 0.002 states per eV and atom at the Fermi level.", "The resistivity times λ is 7300 × 10⁻¹⁶ Ω m² in the ab plane and 7200 along c, with a harmonic mean of 7300. A product of over 999 isn't given as a value, since it is only rough, and the k-mesh's noise can make it far too low.", "With under 0.02 states per eV and atom at the Fermi level the sums are unsure, since the k-meshes may miss or misjudge such small pockets of carriers. The valence and conduction bands overlap by next to nothing, if at all, so the number of carriers depends strongly on the temperature.", "A plasma frequency under 0.2 eV may be mostly the k-mesh's noise."]}, "run_times": {"this_property": ["r²SCAN+rVV10 single point with band energies (8 atoms, 256 k-points, bands at 50 k-points): 27 s on 4 vCPUs (AMD EPYC).", "r²SCAN+rVV10 single point with band energies, 11 runs (8 atoms, 256 k-points): from 11 s (bands at 320 k-points) to 84 s (bands at 2,248 k-points) on 16 vCPUs (AMD EPYC), summing to 6.3 min.", "BoltzTraP2, band interpolation and Boltzmann transport, 5 runs (8 atoms, 4 bands): from 2 s (50 irreducible k-points) to 19 s (1,632 irreducible k-points) on 4 vCPUs (Intel Xeon), summing to 29 s.", "BoltzTraP2, band interpolation and Boltzmann transport (8 atoms, 4 bands, 4,496 irreducible k-points): 97 s on 32 vCPUs (AMD EPYC).", "Together these used 2.6 vCPU-hours."]}}